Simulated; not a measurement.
{"formula": "SrAgO2", "space_group": "C2/m", "property": "effective masses", "method": {"name": "r²SCAN without spin–orbit coupling or phonons, as the bare bands' conductivity masses, averaged over each edge's carriers at 300 K", "program": "The DFT code and BoltzTraP2 26.3.1", "known_error": "We have no test on the edges of a gap that may lie between d levels, whose masses depend strongly on the functional."}, "notes": ["A carrier's mass is the harmonic mean over directions.", "The distance to the next band is the least at one k-point, among the states within 0.1 eV of the edge.", "Coordinates of k are in the reciprocal axes of the conventional cell."], "caution": "Some of these results are doubtful; see the notes after them.", "structure": {"cell": {"a": 7.23, "b": 9.511, "c": 3.586, "beta": 90.76}, "sites": [["Ag", "2a", 0, 0, 0], ["Ag", "2b", 0, 0.5, 0], ["Sr", "4f", 0.25, 0.25, 0.5], ["O", "4g", 0, 0.2168, 0], ["O", "4i", 0.2488, 0, 0.2821]], "relaxed_in": "r²SCAN", "starting_structure": "a calculated one from the Materials Project"}, "values": {"electron_mass_mₑ": 0.7, "electron_masses_by_direction_mₑ": {"along [101]": 0.46, "along b": 0.51, "at 26° from c": 6.6}, "electron_density_of_states_mass_mₑ": 2.2, "effective_density_of_conduction_states_at_300_K_per_cm3": 8e+19, "conduction_bottom_at": "zone-boundary point k = (0.5, 0.5, −0.5)", "distance_to_the_next_conduction_band_eV": 2.46, "hole_mass_mₑ": 0.76, "hole_masses_by_direction_mₑ": {"along b": 0.37, "at 10° from [10−1]": 1.0, "at 27° from [101]": 3.9}, "hole_density_of_states_mass_mₑ": 2.7, "effective_density_of_valence_states_at_300_K_per_cm3": 1.1e+20, "valence_top_at": "near k = (0.08, 0.62, −0.45)", "distance_to_the_next_valence_band_eV": 0.61}, "ground_state": {"method": "r²SCAN", "program": "dft", "energy_above_hull_meV_per_atom": 14, "magnetic_order": "none"}, "notes_on_the_results": {"notes": ["The gap of these bands, 0.83 eV, is well under HSE06's with spin–orbit coupling, 1.56, so their edges may be other states than the real ones, or have other shapes.", "The remaining notes are on the crystal's structure and ground state.", "The crystal lies 14 meV per atom above another structure of this formula, one built by analogy with a form of CaAgO₂, in space group P4/mmm.", "At its size, the gap in r²SCAN is typically 20 to 40% too narrow, by our tests, and can be under half the real one."]}, "run_times": {"this_property": ["r²SCAN single point with band energies, 2 runs (8 atoms, 216 k-points): 18 s (bands at 1 k-point) and 32 s (bands at 116 k-points) on 4 vCPUs (Intel Xeon).", "r²SCAN single point with band energies, 4 runs (8 atoms, 216 k-points): from 5 s (bands at 288 k-points) to 11 s (bands at 320 k-points) on 16 vCPUs, summing to 30 s.", "BoltzTraP2, band interpolation and Boltzmann transport (8 atoms, 2 bands, 630 irreducible k-points): 7 s on 4 vCPUs (AMD EPYC).", "Together these used 12 vCPU-minutes."]}}